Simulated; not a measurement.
{"formula": "C8H6N2", "space_group": "P2_12_12_1", "property": "spin–orbit splittings at the band edges", "method": {"name": "r²SCAN with spin–orbit coupling", "program": "dft", "known_error": "In our tests on 11 semiconductors with no atom heavier than tellurium, r²SCAN's split-off energies were typically 5% under the measured ones (in Carrier and Wei, arXiv:cond-mat/0403409), while its gaps are usually too narrow, and its spin splittings have had only one test against measurement (Sakano et al., arXiv:1205.3005)."}, "notes": ["The bands, and so the gap, were made self-consistent with spin–orbit coupling, with no atom moved.", "Coordinates of k are in the reciprocal axes of the conventional cell.", "The remaining notes are on the crystal's structure and ground state.", "In a crystal of molecules, the gap in r²SCAN+rVV10 was typically 35 to 45% narrower than by G₀W₀ in our tests."], "caution": "The crystal's structure or ground state is in some doubt; see the notes after the results.", "structure": {"cell": {"a": 3.759, "b": 7.019, "c": 22.793}, "sites": [["C", "4a", -0.0092, 0.1474, 0.3562], ["C", "4a", -0.0936, 0.9088, 0.454], ["C", "4a", 0.196, 0.3419, 0.1018], ["C", "4a", 0.1484, 0.4623, 0.1517], ["C", "4a", 0.0885, 0.2086, 0.4111], ["C", "4a", 0.1254, 0.77, 0.7102], ["C", "4a", 0.0763, 0.8884, 0.6607], ["C", "4a", 0.0501, 0.0872, 0.46], ["H", "4a", 0.0148, 0.2383, 0.3178], ["H", "4a", 0.0462, 0.8229, 0.753], ["H", "4a", -0.1294, 0.8173, 0.4917], ["H", "4a", -0.0369, 1.0296, 0.6666], ["H", "4a", 0.1936, 0.3512, 0.4173], ["H", "4a", 0.3667, 0.8649, 1.0031], ["N", "4a", 0.3369, 0.1642, 0.1073], ["N", "4a", 0.2385, 0.4019, 0.2064]], "relaxed_in": "r²SCAN+rVV10", "starting_structure": "a measured one from the Crystallography Open Database"}, "values": {"r²SCAN_gap_without_the_coupling_eV": 2.77, "r²SCAN_gap_with_the_coupling_eV": 2.77, "valence_top_at": "Γ", "conduction_bottom_at": "zone-boundary point k = (0, 0.5, 0)", "valence_spin_splitting_meV": 0, "valence_spin_splitting_coefficient_α_eV_Å": "under 0.05", "conduction_spin_splitting_meV": 0}, "ground_state": {"method": "r²SCAN+rVV10", "program": "dft", "energy_above_hull_meV_per_atom": 231, "magnetic_order": "none"}, "notes_on_the_results": {"notes": ["Without the coupling, neither edge is a threefold level that lies clear of the other bands, so no split-off energy is given.", "Spins at the valence edge: the band's two branches lie within 1 meV of each other. Near Γ they have no splitting that is linear in k, or one with a coefficient under 0.05 eV Å.", "Spins at the conduction edge: the band's two branches lie within 1 meV of each other. At the zone-boundary point k = (0, 0.5, 0) the level is fourfold, or nearly, so no one linear coefficient describes it.", "The remaining notes are on the crystal's structure and ground state.", "The crystal's relaxation moved far from the starting structure.", "Its volume ends 10% smaller and its cell's a ends 7% shorter than in the measured structure from which it began. The calculation leaves out thermal and zero-point expansion."]}, "run_times": {"this_property": ["r²SCAN single point (64 atoms, 18 k-points): 27 s on 4 vCPUs (Intel Xeon).", "r²SCAN single point (64 atoms, 64 k-points): 26 s on 16 vCPUs (Intel Xeon).", "r²SCAN single point with band energies, 2 runs (64 atoms, 18 k-points): 18 s (bands at 21 k-points) and 44 s (bands at 60 k-points) on 16 vCPUs (Intel Xeon).", "r²SCAN+SOC single point with band energies (64 atoms, 18 k-points, with a search for the band edges over many further k-points): 3.4 min on 16 vCPUs (Intel Xeon).", "Together these used 80 vCPU-minutes."]}}